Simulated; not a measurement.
{"formula": "PrMoO4", "space_group": "C2/c", "property": "relaxed structure and formation energy", "method": {"name": "r²SCAN+U (U = 2.7 eV on Mo)", "program": "our DFT code", "known_error": "On oxides and halides with a U in our tests, it missed measured formation enthalpies by 0.03 eV per atom and volumes by 1% on average. Its competing phases and elements may have used any of our builds. Put on one zero, their energies agreed within 0.13 meV per atom in nine of ten, but about one magnetic run in fifty ended in another state."}, "notes": ["A learned potential took the relaxation's first steps, and DFT finished it. No distortion of lower symmetry was looked for, except any that an order of spins or orbitals brings, so the crystal may be unstable against one.", "The hull is built from a list of measured and predicted phases of these elements, in the same method. Most of those were relaxed by a learned potential and then loosely by DFT, which in a few left the potential's cell as it was.", "The energies of the metals with a U, and of O₂, F₂ and Cl₂, each have a shift that is fitted to measured formation enthalpies.", "A label such as O1 counts that element's sites, in the structure's order.", "The formation energy is relative to double hcp Pr, Mo's fitted energy and O₂'s fitted energy.", "Pr is calculated as trivalent, with its 4f electrons held in the core, so their moment and levels are left out. Its PAW file is pslibrary's, regenerated with an added f projector that was set by agreement with VASP.", "Holding 4f in the core leaves false steps in formation energy from one lanthanide to the next. In our tests against measurement, and relative to La₂O₃, the sesquioxides in plain r²SCAN are bound too weakly by 0.4 eV for each Pr, 0.25 for Nd and 0.1 for Sm, and too strongly by up to 0.1 for Tb to Er and 0.2 for Tm. Gd's and Lu's, with 4f in the valence, are 0.15 and 0.2 too weak on that scale. The steps are smaller in alloys. The energy above the hull mostly cancels these steps. A frozen 4f shell overstates the lanthanides' contraction. In our r²SCAN tests against measured cells, insulators' volumes were typically 2% too large with Pr or Nd and 1 to 2% too small with Dy to Tm, against 0.5% too large with Y, La or Lu. Pr's filled 4f level can really lie above the anions' bands, and narrow the gap greatly. Pr₂O₃'s measured optical gap is 3.9 eV (quoted by Boust et al., arXiv:2110.00400), while in our test HSE06 gave 5.3 with Pr's 4f shell frozen.", "Its gap is called direct or indirect in the zone of the magnetic cell, which is twice as large as the crystal's primitive cell and folds its bands.", "The gap in r²SCAN+U may be too narrow, but a U on Mo or W can also open a gap in a crystal that is really a metal.", "r²SCAN+U can choose the wrong magnetic order, or give one to a crystal that really has none.", "A U can give moments to a compound with one d electron that really has none, as it does the metal SrVO₃, and VO₂, whose ions really pair."], "caution": "Some of these results are doubtful; see the notes after them.", "structure": {"cell": {"a": 7.177, "b": 11.442, "c": 5.149, "beta": 130.15}, "sites": [["Pr", "4e", 0, 0.1322, 0.25], ["Mo", "4e", 0, 0.5979, 0.25], ["O", "8f", 0.1381, 0.2974, 0.6427], ["O", "8f", 0.2334, 0.4658, 0.19]], "relaxed_in": "r²SCAN+U (U = 2.7 eV on Mo)", "before_relaxation": {"source": "a calculated one from the Alexandria database", "space_group": "C2/c", "cell": {"a": 7.198, "b": 11.506, "c": 5.191, "beta": 129.69}, "sites": [["Pr", "4e", 0, 0.1329, 0.25], ["Mo", "4e", 0, 0.5956, 0.25], ["O", "8f", 0.1395, 0.2968, 0.6432], ["O", "8f", 0.233, 0.4668, 0.2012]]}}, "values": {"formation_energy_eV_per_atom": -2.82, "energy_above_hull_meV_per_atom": 0, "band_gap_eV": 1.06, "gap_is_direct": true, "least_direct_gap_eV": 1.06, "density_g_per_cm3": 6.18, "volume_Å3_per_atom": 13.47, "magnetic_order_without_4f_moments": "antiferromagnetic", "kind_of_order_is_decided_in_this_method": true, "net_moment_without_4f_moments_μB_per_formula_unit": 0.0, "dimensions_of_bonding": 3, "is_polar": false, "nearest_neighbours_Å": {"Mo–O": 1.85, "Pr–O": 2.42}, "neighbours": {"Pr": "8 O at 2.42 to 2.57 Å", "Mo": "6 O (2 at 1.85, 2 at 1.89 and 2 at 2.42 Å)", "O1": "1 Mo at 1.85 Å and 2 Pr at 2.42 and 2.46 Å", "O2": "2 Mo at 1.89 and 2.42 Å and 2 Pr at 2.47 and 2.57 Å"}, "shortest_distances_of_other_pairs_Å": {"Mo–Mo": 3.41, "Pr–Mo": 3.61, "Pr–Pr": 3.85}, "lowest_mixture_of_other_formulas": [{"formula": "Pr2MoO6", "space_group": "I4_1/acd", "share_of_atoms": 0.75, "formation_energy_eV_per_atom": -3.067}, {"formula": "MoO2", "space_group": "P4_2/mnm", "share_of_atoms": 0.25, "formation_energy_eV_per_atom": -2.052, "structure_is_from": "the Materials Project"}], "energy_above_that_mixture_meV_per_atom": -7}, "notes_on_the_results": {"notes": ["Through its 8 O, Pr shares edges with 4 Pr and 4 Mo, and corners with 4 Mo. Through its 6 O, Mo shares edges with 4 Pr and 2 Mo, and corners with 4 Pr.", "Learned potentials relaxed some other structures of this formula and put them higher, and DFT didn't calculate them. The nearest is in space group I4_1/amd, and is estimated to lie about 70 meV per atom higher.", "The relaxed crystal is itself among the listed phases, one from Alexandria.", "Occupations of the d shells' natural orbitals, out of 1 for each spin, with U = 2.7 eV on Mo: Mo, majority 0.98, 0.39, 0.38, 0.35, 0.33 and minority 0.37, 0.36, 0.32, 0.30, 0.22.", "The electrons with a U may settle in several states, and this is the lowest that a search found in this cell.", "A U works against bonds between atoms of Mo or W, and favours moments in their place: in our tests with r²SCAN, it removed the pairs of MoO₂'s measured structure, and took the real La₂Mo₂O₇ from 9 to 67 meV per atom above the hull. Here such atoms have moments and lie near enough to bond, so those moments, the structure and any gap may be false, and the crystal may seem more stable than it is."]}, "run_times": {"relaxation_and_ground_state": ["The learned potential PET-OMat, first guess at the structure, which DFT may not use (12 atoms): 11 s on 4 vCPUs (AMD EPYC).", "Our DFT code, r²SCAN+U single point, 10 runs (spin-polarised): from 4 s (12 atoms, 60 k-points) to 26 s (24 atoms, 64 k-points, light settings) on 16 vCPUs, summing to 2.2 min.", "Our DFT code, r²SCAN+U single point, 9 runs: from 10 s (12 atoms, 60 k-points, spin-polarised) to 62 s (12 atoms, 256 k-points, spin-polarised) on 4 vCPUs (Intel Xeon), summing to 4.1 min.", "Our DFT code, r²SCAN+U single point (24 atoms, 128 k-points, spin-polarised): 4 s on one H100 GPU.", "Our DFT code, r²SCAN+U search for the lowest filling of the orbitals, 2 runs (spin-polarised, light settings): 11 s (24 atoms, 12 k-points) and 64 s (12 atoms, 16 k-points) on 4 vCPUs (AMD EPYC).", "Our DFT code, r²SCAN+U relaxation (12 atoms, 120 k-points, spin-polarised, 7 steps): 12 s on 16 vCPUs (AMD EPYC).", "Our DFT code, r²SCAN+U single point with band energies (24 atoms, 128 k-points, bands at 115 k-points, spin-polarised): 48 s on 16 vCPUs (AMD EPYC).", "Our DFT code, r²SCAN+U single point with band energies (24 atoms, 128 k-points, bands at 22 k-points, spin-polarised): 2.2 min on 4 vCPUs (Intel Xeon 6975P-C).", "Together these used 82 vCPU-minutes and 4 s of an H100."]}}